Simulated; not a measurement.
{"formula": "CaCoGa", "space_group": "P4/nmm", "property": "magnetic ordering temperature, exchange couplings and magnons", "method": {"name": "r²SCAN linear response, with a classical Monte Carlo", "program": "The DFT code and UppASD 6.0.2"}, "notes": ["The spins are turned slightly, with all the electrons free to relax, and the energy is mapped on E = −Σ J e·e over pairs of unit vectors, so a positive J favours parallel spins.", "The Curie–Weiss temperature is much rougher than an ordering temperature, and can have the wrong sign where couplings compete.", "A coupling's neighbours are the number of such pairs that an atom of its first site has, on average.", "The remaining notes are on the crystal's structure and ground state.", "r²SCAN puts the magnetic metals Cr, Fe and Co too low in energy beside many of their compounds, so one that has been made can seem unstable, most of all where that element is among its competing phases.", "r²SCAN can give a metal moments that are too large, or that the real one lacks, and can choose the wrong order."], "caution": "Some of these results are doubtful; see the notes after them.", "structure": {"origin_choice": 2, "cell": {"a": 4.295, "c": 6.547}, "sites": [["Ca", "2c", 0.25, 0.25, 0.3182], ["Co", "2a", 0.75, 0.25, 0], ["Ga", "2c", 0.25, 0.25, 0.8243]], "relaxed_in": "r²SCAN", "starting_structure": "a calculated one from the Alexandria database"}, "values": {"neel_temperature_K": 285, "mean_field_temperature_K": 521, "curie_weiss_temperature_K": -692, "model_keeps_the_order": true, "magnon_bandwidth_meV": 262, "fastest_magnon_speed_km_per_s": 84, "mean_spins_with_what_they_induce_μB": {"Co": 1.2}, "chief_couplings": [{"pair": "Co–Co", "distance_Å": 3.04, "neighbours": 4, "spins": "opposed", "J_meV": -40.1}, {"pair": "Co–Co", "distance_Å": 4.29, "neighbours": 4, "spins": "parallel", "J_meV": -11.2}, {"pair": "Co–Co", "distance_Å": 6.07, "neighbours": 4, "spins": "parallel", "J_meV": 4.6}, {"pair": "Co–Co", "distance_Å": 6.79, "neighbours": 8, "spins": "opposed", "J_meV": 0.7}, {"pair": "Co–Co", "distance_Å": 7.22, "neighbours": 8, "spins": "parallel", "J_meV": 0.7}]}, "ground_state": {"method": "r²SCAN", "program": "dft", "energy_above_hull_meV_per_atom": 75, "magnetic_order": "antiferromagnetic"}, "notes_on_the_results": {"notes": ["In this calculation it is a metal.", "All of one atom's couplings add up to: Co +135 meV. In such a sum each counts as positive where it favours this order. The model fades them out between 12 and 24 Å, and each sum is of the faded ones, though the chief couplings are given whole. In the model, parallel spins lie 157 meV per spin above this order, with the structure held.", "In the model this order is stable against every small turn, so no spiral, canting or other order lies lower.", "Couplings that oppose this order cancel 34% of those that favour it. The Monte Carlo's figure is sensitive to errors in that share.", "The magnons are from linear spin-wave theory without anisotropy. The long waves' speed in the slowest direction couldn't be settled. The higher magnons would be broadened by the electrons' spin flips.", "The response is on a k-mesh of 432 points, with a smearing of 0.1 eV.", "A metal's distant couplings converge slowly. In our test on 142 metals of up to 16 atoms, by the force theorem, a k-mesh 1.5 times as fine, with the couplings faded out by 36 Å, changed the mean-field temperature by a median 1%. It changed those stiffnesses and magnon speeds that we would give as values by a median 3%, and one in ten by over 14%, and it reversed the order's stability against small turns in 9 of the metals."]}, "run_times": {"this_property": ["r²SCAN single point (12 atoms, 64 k-points, spin-polarised, light settings): 15 s on 4 vCPUs (AMD EPYC).", "r²SCAN single point with exchange couplings (12 atoms, 432 k-points, spin-polarised): 9.2 min on 16 vCPUs (Intel Xeon).", "UppASD, classical Heisenberg Monte Carlo temperature scan with the model's ground state and spin waves (4 spins and 1,916 couplings per cell, supercells of some thousands of spins): 11 min on 2 vCPUs (AMD EPYC).", "Together these used 2.8 vCPU-hours."]}}